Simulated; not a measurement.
{"formula": "Sr2CoAsN", "space_group": "P4/mmm", "property": "plasma frequency and Fermi velocity", "method": {"name": "r²SCAN", "program": "The DFT code and BoltzTraP2 26.3.1", "known_error": "In our tests on 28 metals, its plasma frequencies missed the measured ones by 13% in the median and were mostly too high, most of all in the magnets Fe and FeSn, at 1.7 and 2.6 times the measured."}, "notes": ["BoltzTraP2 interpolated the bands from 4383 irreducible k-points. The sums over the Fermi surface are at 300 K, without spin–orbit coupling. The plasma frequency is Drude's, unscreened. All electrons are taken to have one mean free path λ, which isn't calculated. Correlations that make electrons heavier are left out.", "These are the figures of the magnetic order that is given, and can change much with that order.", "The remaining notes are on the crystal's structure and ground state.", "r²SCAN can give a metal moments that are too large, or that the real one lacks, and can choose the wrong order.", "r²SCAN puts the magnetic metals Cr, Fe and Co too low in energy beside many of their compounds, so this crystal's energy above the hull may be too high."], "values": {"plasma_frequency_eV": 2.89, "rms_fermi_velocity_1e5_m_per_s": 3.19, "resistivity_times_mean_free_path_1e-16_ohm_m2": 25.1, "lowest_plasma_frequency_eV": 1.87, "highest_plasma_frequency_eV": 4.25, "resistivity_times_mean_free_path_along_best_axis_1e-16_ohm_m2": 20.6, "resistivity_times_mean_free_path_along_worst_axis_1e-16_ohm_m2": 28.1}, "structure": {"cell": {"a": 5.475, "c": 3.56}, "sites": [["Sr", "2e", 0, 0.5, 0.5], ["Co", "1a", 0, 0, 0], ["As", "1c", 0.5, 0.5, 0], ["N", "1b", 0, 0, 0.5]], "relaxed_in": "r²SCAN", "starting_structure": "a calculated one from the Alexandria database"}, "ground_state": {"method": "r²SCAN", "program": "dft", "energy_above_hull_meV_per_atom": 61, "magnetic_order": "antiferromagnetic"}, "notes_on_the_results": {"notes": ["The plasma frequency is 1.87 eV in the ab plane and 4.25 along c, with a root mean square of 2.89. On their own k-mesh, these sums have 0.67 states per eV and atom at the Fermi level.", "The resistivity times λ is 28.1 × 10⁻¹⁶ Ω m² in the ab plane and 20.6 along c, with a harmonic mean of 25.1."]}, "run_times": {"this_property": ["r²SCAN single point with band energies, 16 runs (10 atoms, 512 k-points, spin-polarised): from 11 s (bands at 48 k-points) to 94 s (bands at 877 k-points) on 16 vCPUs, summing to 9.2 min.", "BoltzTraP2, band interpolation and Boltzmann transport, 5 runs (10 atoms, 6 bands): from 4 s (48 irreducible k-points) to 24 s (1,612 irreducible k-points) on 4 vCPUs (AMD EPYC), summing to 43 s.", "BoltzTraP2, band interpolation and Boltzmann transport (10 atoms, 6 bands, 4,383 irreducible k-points): 99 s on 32 vCPUs (Intel Xeon).", "Together these used 3.4 vCPU-hours."]}}